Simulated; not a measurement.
{"formula": "La3Co2Al3", "space_group": "C2/m", "property": "magnetic ground state among collinear orders", "method": {"name": "r²SCAN", "program": "dft", "known_error": "On metals of V to Ni other than oxides and halides in our tests, it told rightly whether a magnet has a net moment or is an antiferromagnet in 82 of 96, made strong magnets' net moments 14% too large on average, and gave moments to 13 of 22 that have no magnetic order. Its competing phases and elements may have used any of our builds. Put on one zero, their energies agreed within 0.13 meV per atom in nine of ten, but about one magnetic run in fifty ended in another state."}, "notes": ["r²SCAN puts the magnetic metals Cr, Fe and Co too low in energy beside many of their compounds, so one that has been made can seem unstable, most of all where that element is among its competing phases."], "values": {"magnetic_order": "none", "kind_of_order_is_decided_in_this_method": true, "net_moment_μB_per_formula_unit": 0.0}, "structure": {"cell": {"a": 16.234, "b": 4.485, "c": 4.967, "beta": 99.83}, "sites": [["La", "2a", 0, 0, 0], ["La", "4i", 0.1651, 0, 0.5571], ["Co", "4i", 0.2081, 0, 0.0708], ["Al", "2d", 0, 0.5, 0.5], ["Al", "4i", 0.3526, 0, 0.9735]], "relaxed_in": "r²SCAN", "starting_structure": "a calculated one from the Open Quantum Materials Database"}, "ground_state": {"method": "r²SCAN", "program": "dft", "energy_above_hull_meV_per_atom": 60}, "notes_on_the_results": {"notes": ["No lower state came from starting with parallel or opposed spins."]}}